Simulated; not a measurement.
{"formula": "In4Se3S", "space_group": "P6_3mc", "property": "dielectric response", "method": {"name": "r²SCAN perturbation theory for the field, and r²SCAN+rVV10 finite displacements for the vibrations, at 0 K", "program": "dft", "known_error": "In our tests against measurements, in r²SCAN, electronic permittivities of main-group and closed-shell compounds were typically 4% too high (65 crystals), and static ones under 20 were 4% off (85, mostly measured at room temperature)."}, "notes": ["In our tests on crystals that have gaps under 1.5 eV and no Pb or Bi, the electronic permittivity was up to 40% off.", "The indices and the reflectance, at normal incidence, hold well below the gap and above the vibrations, and the polarisability is by Clausius and Mossotti's relation. A single permittivity is a mean over directions, and the single index and the reflectance follow from the mean electronic permittivity. The principal indices are listed lowest first, and the birefringence is their spread.", "Tensors have x along a and y in the plane of a and b, and a Born tensor is that of the atom at its site's listed position, with a row for each direction of the field. An element's sites are numbered in the structure's order.", "The listed frequencies are harmonic, at Γ and transverse, with each degenerate set given once. Stability away from Γ wasn't calculated.", "The static permittivity is for a cell that keeps its shape, so it leaves out any part from a piezoelectric strain."], "caution": "Some of these results are doubtful; see the notes after them.", "structure": {"cell": {"a": 3.981, "c": 33.458}, "sites": [["In", "2a", 0, 0, 0], ["In", "2a", 0, 0, 0.0834], ["In", "2b", "1/3", "2/3", 0.2467], ["In", "2b", "1/3", "2/3", 0.3299], ["Se", "2a", 0, 0, 0.2083], ["Se", "2a", 0, 0, 0.3684], ["Se", "2b", "1/3", "2/3", 0.9615], ["S", "2b", "1/3", "2/3", 0.1164]], "relaxed_in": "r²SCAN+rVV10", "starting_structure": "a calculated one, made by putting other elements into a structure from the Materials Project or the Crystallography Open Database and relaxing it with the learned potential PET-OMat"}, "values": {"static_permittivity": 9.39, "electronic_permittivity": 6.93, "ionic_permittivity": 2.46, "refractive_index": 2.63, "principal_refractive_indices": [2.57, 2.662, 2.662], "birefringence": 0.092, "reflectance_below_the_gap": 0.202, "electronic_polarisability_Å3_per_formula_unit": 36.4, "static_permittivity_tensor": [[10.4, 0, 0], [0, 10.4, 0], [0, 0, 7.34]], "electronic_permittivity_tensor": [[7.09, 0, 0], [0, 7.09, 0], [0, 0, 6.61]], "born_charges_e": [{"site": "In1", "mean": 1.95, "tensor": [[2.38, 0, 0], [0, 2.38, 0], [0, 0, 1.09]]}, {"site": "In2", "mean": 2.13, "tensor": [[2.48, 0, 0], [0, 2.48, 0], [0, 0, 1.45]]}, {"site": "In3", "mean": 1.95, "tensor": [[2.36, 0, 0], [0, 2.36, 0], [0, 0, 1.13]]}, {"site": "In4", "mean": 1.96, "tensor": [[2.4, 0, 0], [0, 2.4, 0], [0, 0, 1.08]]}, {"site": "Se1", "mean": -1.94, "tensor": [[-2.34, 0, 0], [0, -2.34, 0], [0, 0, -1.15]]}, {"site": "Se2", "mean": -1.95, "tensor": [[-2.38, 0, 0], [0, -2.38, 0], [0, 0, -1.11]]}, {"site": "Se3", "mean": -1.95, "tensor": [[-2.38, 0, 0], [0, -2.38, 0], [0, 0, -1.11]]}, {"site": "S", "mean": -2.14, "tensor": [[-2.52, 0, 0], [0, -2.52, 0], [0, 0, -1.4]]}], "infrared_active_frequencies_cm-1": [19, 34, 38, 43, 111, 125, 175, 177, 179, 199, 217, 232, 245, 267], "permittivity_that_each_adds": [0.01, 0.0, 0.0, 0.0, 0.0, 0.0, 0.11, 0.75, 0.73, 0.16, 0.03, 0.0, 0.61, 0.05], "other_optical_frequencies_cm-1": [12, 13, 23, 24, 39, 43, 112, 124, 175, 177, 179, 205, 219, 232, 245, 270], "highest_polar_longitudinal_frequency_cm-1": 270}, "ground_state": {"method": "r²SCAN+rVV10", "program": "dft", "energy_above_hull_meV_per_atom": 8, "magnetic_order": "none"}, "notes_on_the_results": {"notes": ["The least direct gap is only 0.90 eV in r²SCAN, whose gaps are usually too narrow, so the electronic permittivity and the figures that follow from it may be too large. In our tests r²SCAN's ε∞ was 7% above measurement in GaAs, but 29% in Cu₂O, whose band edge has d states.", "Of the 2.46 that the ions add to the mean permittivity, 0.75 comes from the vibration at 177 cm⁻¹ (kinetic energy 61% Se and 39% In), 0.73 from that at 179 cm⁻¹ (60% Se and 40% In) and 0.61 from that at 245 cm⁻¹ (80% S and 20% In). The lowest vibration that adds 0.1 or more is at 175 cm⁻¹ (62% Se and 38% In), and adds 0.11. The polar vibrations' mean frequency, weighted by what each adds and taken over inverse squares, is 193 cm⁻¹. That leaves out those under 175 cm⁻¹, which together add only 0.01.", "The lowest optical vibration's kinetic energy is 60% In and 40% Se, and the highest one's 70% S and 30% In.", "The lowest frequency is too near zero to tell whether the crystal would distort, since for such a vibration a real one under 20 cm⁻¹ can't be told from an imaginary one.", "The remaining notes are on the crystal's structure and ground state.", "At its size, the gap in r²SCAN+rVV10 is typically 20 to 40% too narrow, by our tests, and can be under half the real one."]}, "run_times": {"this_property": ["r²SCAN+rVV10 finite-difference Γ-point phonons with their ground state (16 atoms, 64 k-points): 9.3 min on 4 vCPUs (Intel Xeon 6975P-C).", "r²SCAN DFPT permittivity and Born charges with their ground state (16 atoms, 64 k-points, further k-points of its own for the field's response): 2.7 min on 4 vCPUs (AMD EPYC 9R05).", "Together these used 48 vCPU-minutes."]}}